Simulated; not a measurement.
{"formula": "HfZr6Bi2", "space_group": "P-62m", "property": "optical response and colour of a metal", "method": {"name": "r²SCAN", "program": "dft", "known_error": "In our tests on 21 metals, its reflectance near 633 nm missed the measured one by 4 percentage points in the median, but by 19 to 28 in copper, TiN and AuAl₂, and in an earlier test by 38 in VN."}, "notes": ["The spectrum is that of independent particles, without local fields or spin–orbit coupling. The free electrons' damping isn't calculated, but taken as 0.1 eV. The transitions between bands are smeared by 0.1 eV, and their lifetimes, which would smooth peaks and dips, are left out.", "A reflectance is a flat surface's at normal incidence, and the colour is that of its mirror reflection in daylight. They and ε are means over polarisations. The film is free-standing and has that mean ε, and the sunlight is AM1.5G. The sphere is far smaller than the wavelength, and a value for a range is a mean over photon energy. The dip is the lowest clear local minimum from 390 to 750 nm, and its place is only rough.", "The lowest plasmon is taken as the first energy at which ε₁ rises through zero with an ε₂ under 2, or under 5 if that zero is sharp. The strongest peak of energy loss can lie far higher. Over 8 eV ε₁ often grazes zero, so the plasmon can be many eV wide, and another zero could have counted. Its energy hasn't been tested against measurement."], "structure": {"cell": {"a": 7.876, "c": 3.99}, "sites": [["Hf", "1a", 0, 0, 0], ["Zr", "3f", 0.4009, 0, 0], ["Zr", "3g", 0.7533, 0, 0.5], ["Bi", "2d", "1/3", "2/3", 0.5]], "relaxed_in": "r²SCAN", "starting_structure": "a calculated one from the Alexandria database"}, "values": {"unscreened_plasma_energy_of_free_electrons_eV": 1.57, "least_unscreened_plasma_energy_over_polarisations_eV": 1.45, "polarisation_of_plasmon_and_onset": "along c", "lowest_plasmon_eV": 16.62, "interband_onset_eV": null, "reflectance_percent": {"450 nm": 46, "550 nm": 53, "633 nm": 58, "650 nm": 59}, "permittivity_at_633_nm": {"ε1": -2.3, "ε2": 23}, "dip_in_reflectance": {"wavelength_nm": 460, "reflectance_percent": 46}, "interband_ε2": {"0.5 eV": 67, "0.75 eV": 55, "1 eV": 40, "1.25 eV": 33, "1.5 eV": 31, "2 eV": 22, "3 eV": 15, "5 eV": 12}, "plasmonic_quality_−ε1/ε2_at_633_nm": 0.1, "colour_CIELAB": {"L*": 78, "a*": 2, "b*": 8, "C*": 8}, "sunlight_absorbed_by_an_opaque_piece_percent": 43, "daylight_through_a_10_nm_film_percent": 24, "width_of_hyperbolic_range_eV": 0.0, "absorption_of_a_small_sphere_in_water_um2_per_um3": {"400 to 700 nm": 15, "700 to 1350 nm": 4.0}, "mean_interband_ε2_from_800_to_2500_nm": 44}, "ground_state": {"method": "r²SCAN", "program": "dft", "energy_above_hull_meV_per_atom": 60, "magnetic_order": "none"}, "notes_on_the_results": {"notes": ["The free electrons' plasma energy is 1.57 eV (1.4 across c and 1.8 along c). The plasmon is given for light polarised along c, where the crystal conducts best. That polarisation's ε₁ first rises through zero at 0.17 eV, but with an ε₂ of 171 that is too damped to count as a plasmon. The lowest zero that is sharp, or has little loss, is the plasmon at 16.62 eV.", "For light polarised along c, the ε₂ of the transitions between bands is already over 1 at 0.3 eV, the lowest energy that is looked at, so no onset is given. A clear window, in which it stays under 1 just above the plasmon, is looked for only where the plasmon lies under 5 eV.", "At 633 nm, by axis, ε is −4.3 + 24i across c and 1.7 + 22i along c. Depending on the polarisation, it reflects 60% across c and 54% along c, a contrast of 6 points.", "The absorption of a small sphere of it in water has no strong, clear peak between 0.5 and 5 eV, but rises to 45 μm² per μm³ by 5 eV. The sphere's plasmon needs ε₁ near −3.5 and a small ε₂.", "From 1.74 eV to 2.54 eV, ε₁ is negative for one polarisation and positive for another, and that is the widest of several such stretches. But to count as hyperbolic it has to be larger in size than ε₂ in both, and no such range is 0.05 eV wide. Within that stretch it comes nearest at 2.31 eV, where ε is −2.2 + 15i across c and 2.6 + 19i along c."]}, "run_times": {"this_property": ["r²SCAN single point with independent-particle optics (9 atoms, 396 k-points, 160 bands, k·p interpolation between the k-points): 2.0 min on 4 vCPUs (AMD EPYC)."]}}